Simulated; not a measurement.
{"formula": "Ce6Mg23Si", "space_group": "Fm-3m", "property": "optical response and colour of a metal", "method": {"name": "r²SCAN", "program": "dft", "known_error": "In our tests on 21 metals, its reflectance near 633 nm missed the measured one by 4 percentage points in the median, but by 19 to 28 in copper, TiN and AuAl₂, and in an earlier test by 38 in VN."}, "notes": ["The spectrum is that of independent particles, without local fields or spin–orbit coupling. The free electrons' damping isn't calculated, but taken as 0.1 eV. The transitions between bands are smeared by 0.1 eV, and their lifetimes, which would smooth peaks and dips, are left out.", "A reflectance is a flat surface's at normal incidence, and the colour is that of its mirror reflection in daylight. They and ε are means over polarisations. The film is free-standing and has that mean ε, and the sunlight is AM1.5G. The sphere is far smaller than the wavelength, and a value for a range is a mean over photon energy. The dip is the lowest clear local minimum from 390 to 750 nm, and its place is only rough.", "These are the figures of the magnetic order that is given, and can change much with that order. The plasma energy and colour can be far off if the moments are false. Correlation, which makes the electrons of a narrow f band heavier, is left out, so the real plasma energies are probably lower. r²SCAN misplaces the f levels of Ce, so the transitions from or to them are unreliable.", "The lowest plasmon is taken as the first energy at which ε₁ rises through zero with an ε₂ under 2, or under 5 if that zero is sharp. The strongest peak of energy loss can lie far higher. Over 8 eV ε₁ often grazes zero, so the plasmon can be many eV wide, and another zero could have counted. Its energy hasn't been tested against measurement.", "The remaining notes are on the crystal's structure and ground state.", "r²SCAN leaves the 4f electron of trivalent Ce at the Fermi level, which can make an insulator a metal. A partly filled 4f shell has several states in r²SCAN, and a calculation can end in one that is up to 0.1 eV per atom above the lowest.", "r²SCAN can give a metal moments that are too large, or that the real one lacks, and can choose the wrong order."], "caution": "The crystal's structure or ground state is in some doubt; see the notes after the results.", "values": {"unscreened_plasma_energy_of_free_electrons_eV": 1.99, "lowest_plasmon_eV": 11.15, "interband_onset_eV": null, "reflectance_percent": {"450 nm": 63, "550 nm": 58, "633 nm": 60, "650 nm": 61}, "permittivity_at_633_nm": {"ε1": -6.8, "ε2": 17}, "dip_in_reflectance": {"wavelength_nm": 580, "reflectance_percent": 58}, "interband_ε2": {"0.5 eV": 91, "0.75 eV": 79, "1 eV": 49, "1.25 eV": 36, "1.5 eV": 29, "2 eV": 17, "3 eV": 11, "5 eV": 2.9}, "plasmonic_quality_−ε1/ε2_at_633_nm": 0.41, "colour_CIELAB": {"L*": 81, "a*": 2, "b*": -4, "C*": 4}, "sunlight_absorbed_by_an_opaque_piece_percent": 34, "daylight_through_a_10_nm_film_percent": 25, "absorption_of_a_small_sphere_in_water_um2_per_um3": {"400 to 700 nm": 16, "700 to 1350 nm": 4.3}, "mean_interband_ε2_from_800_to_2500_nm": 55}, "structure": {"cell": {"a": 14.574}, "sites": [["Ce", "24e", 0.2962, 0, 0], ["Mg", "4a", 0, 0, 0], ["Mg", "24d", 0, 0.25, 0.25], ["Mg", "32f", 0.122, 0.122, 0.122], ["Mg", "32f", 0.3284, 0.3284, 0.3284], ["Si", "4b", 0.5, 0.5, 0.5]], "relaxed_in": "r²SCAN", "starting_structure": "a measured one from the Crystallography Open Database"}, "ground_state": {"method": "r²SCAN", "program": "dft", "energy_above_hull_meV_per_atom": 0, "magnetic_order": "ferromagnetic", "kind_of_order_is_decided_in_this_method": false}, "notes_on_the_results": {"notes": ["The mean ε₁ first rises through zero at 0.30 eV, but with an ε₂ of 125 that is too damped to count as a plasmon. The lowest zero that is sharp, or has little loss, is the plasmon at 11.15 eV.", "The mean ε₂ of the transitions between bands is already over 1 at 0.3 eV, the lowest energy that is looked at, so no onset is given. A clear window, in which it stays under 1 just above the plasmon, is looked for only where the plasmon lies under 5 eV.", "The absorption of a small sphere of it in water has no strong, clear peak between 0.5 and 5 eV, but rises to 182 μm² per μm³ by 5 eV. The sphere's plasmon needs ε₁ near −3.5 and a small ε₂.", "The remaining notes are on the crystal's structure and ground state.", "The magnetic order is undecided, since the lowest states are too close to rank with confidence."]}, "run_times": {"this_property": ["r²SCAN single point with independent-particle optics (30 atoms, 128 k-points, 284 empty bands, k·p interpolation between the k-points, spin-polarised): 54 min on 16 vCPUs (AMD EPYC)."]}}